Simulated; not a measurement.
{"material": "amorphous Fe₅₇B₂₅P₁₈", "nominal_atomic_percent": {"B": 25.0, "Fe": 57.0, "P": 18.0}, "how_its_cells_were_made": "The learned potential PET-OMat-S 1.0 cooled 4 melts of about 100 atoms (starting temperature 2100 to 2400 K) at 59 to 67 K/ps, with its pressure corrected to DFT's, to 45% of their starting temperature, and then to 300 K in a few ps. VASP, in r²SCAN at one k-point, with collinear spin from a ferromagnetic start, then relaxed each glass's atoms and volume at 0 K. So fast a quench leaves more disorder than a real glass has, and the composition may really crystallise or unmix.", "cell": "Number 3 of 4. One cell's values scatter about the glass's.", "atoms_in_the_cell": {"B": 24, "Fe": 56, "P": 18}, "structure": {"method": "A learned potential's quench, relaxed in r²SCAN by VASP.", "cubic_cell_side_angstrom": 10.005, "positions_angstrom": {"B": [[1.44, 9.06, 4.18], [5.08, 9.18, 4.28], [1.01, 5.37, 8.15], [4.73, 0.97, 7.76], [8.5, 2.98, 4.08], [1.05, 10.0, 8.52], [5.13, 8.52, 5.98], [0.53, 9.59, 5.6], [4.13, 7.18, 8.57], [6.82, 9.79, 3.95], [8.03, 5.7, 8.73], [3.88, 0.19, 9.07], [5.25, 7.94, 2.99], [5.64, 7.13, 1.36], [9.49, 6.85, 2.53], [3.78, 7.89, 6.85], [9.54, 6.41, 7.99], [0.06, 0.03, 4.03], [1.15, 7.16, 7.89], [0.87, 7.03, 1.34], [9.11, 7.66, 1.0], [2.19, 8.23, 1.18], [9.35, 9.9, 8.81], [4.39, 6.47, 0.14]], "Fe": [[0.38, 8.88, 2.26], [5.31, 6.56, 6.92], [5.9, 5.95, 3.18], [3.31, 4.71, 3.09], [1.86, 7.91, 5.83], [1.17, 2.6, 0.72], [6.6, 4.46, 7.41], [2.29, 6.62, 9.69], [7.65, 8.13, 2.6], [4.56, 4.59, 5.3], [9.13, 4.27, 7.8], [8.56, 0.69, 2.94], [3.6, 6.83, 2.04], [9.79, 8.55, 7.19], [1.41, 3.73, 6.55], [0.31, 6.02, 6.05], [4.06, 2.44, 6.63], [7.58, 3.7, 2.39], [7.67, 0.36, 7.88], [5.92, 0.46, 5.83], [8.4, 0.03, 5.37], [5.22, 8.97, 8.01], [5.95, 0.8, 9.6], [8.3, 9.78, 0.6], [5.47, 4.87, 1.12], [8.34, 5.77, 3.92], [7.69, 6.08, 1.22], [2.27, 0.21, 0.42], [8.26, 7.83, 9.01], [0.09, 1.18, 7.17], [3.45, 9.81, 5.79], [0.53, 8.45, 9.75], [2.79, 6.08, 7.2], [6.71, 7.88, 4.82], [0.42, 4.58, 3.86], [7.95, 6.5, 6.72], [2.5, 1.41, 8.14], [4.17, 8.63, 0.43], [6.19, 6.48, 9.17], [9.77, 5.83, 9.94], [3.78, 2.04, 3.96], [3.26, 8.94, 3.19], [7.49, 4.04, 9.92], [1.56, 0.87, 2.87], [1.35, 5.02, 1.68], [0.23, 2.04, 4.69], [5.02, 2.89, 8.92], [2.56, 8.69, 8.26], [6.69, 1.87, 3.7], [5.86, 9.82, 2.13], [7.92, 2.31, 6.13], [1.52, 6.94, 3.47], [4.06, 7.14, 4.72], [5.15, 2.4, 1.51], [2.54, 4.03, 8.86], [9.42, 7.89, 4.55]], "P": [[7.22, 1.68, 1.33], [4.3, 4.52, 7.56], [3.29, 2.25, 0.19], [9.44, 3.94, 1.16], [2.38, 5.45, 5.04], [9.24, 3.99, 5.65], [3.77, 0.73, 1.99], [5.88, 2.76, 5.54], [1.75, 3.04, 2.95], [6.5, 5.64, 5.3], [3.34, 4.89, 0.7], [6.47, 8.64, 0.16], [7.43, 2.54, 8.3], [0.6, 2.89, 8.63], [5.37, 3.72, 3.29], [2.15, 1.71, 5.78], [7.14, 8.51, 6.89], [0.17, 0.78, 0.98]]}}, "density": {"method": "The volume that VASP's r²SCAN gave after the learned potential's quench.", "known_error": "Against 31 measured amorphous metals it was 3% high on average, and its root-mean-square error in a change was 9%.", "g_per_cm3": 6.54}}